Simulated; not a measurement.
{"material": "amorphous Ta₂O₅ on SiGe₃", "family": "amorphous insulators on silicon, germanium and other cubic channels", "design": {"channel": "SiGe3", "host": "Ta", "guest": null, "share": 0.2, "nitrogen": 0}, "what": "band alignment of amorphous Ta₂O₅ and SiGe₃(001), as the mean of 10 stacks", "method": "A stack is periodic, with two abrupt interfaces on SiGe₃(001), and has no native oxide, interlayer, hydrogen or fixed charge. The insulator has just enough extra anions to take the electrons of the faces' cut bonds. The channel is an unstrained, ordered cell of eight atoms, and not a random alloy. The insulator was melted and quenched between the faces by the learned potential PET-MAD, with every mass set to 25 u, under restraints that keep the channel whole, its back bonds free of anions, the anions apart and the film unpolarised. Then r²SCAN relaxed it for up to about eight steps at one k-point, with the channel's inner planes held, and lined up the two sides by the potentials at their atoms. The insulator's edges are medians over 6 cells of the glass alone, which PET-MAD quenched and r²SCAN relaxed. They are from PBE0 with 1/ε∞ of exact exchange, in one snapshot of PET-MAD's zero-point and 300 K vibrations. The channel's edges are HSE06's at r²SCAN's lattice, with the valence edge raised as spin–orbit coupling raises r²SCAN's. The code is our DFT code, but for the channel's lattice and spin–orbit shift and the glass's ε∞, which are VASP's. The optical permittivity is from r²SCAN in VASP.", "check_against_measurements": {"summary": "This method failed its check, against internal photoemission from one group on 12 channels and photoemission from seven groups on silicon. Between channels, a change in the insulator's conduction edge over the channel's valence edge was 0.68 eV off (root mean square), where 0.5 was allowed and predicting no change gives 0.70. A change of insulator was 0.69 eV off for electrons, against 0.64, and 0.87 for holes, against 0.92. Without silica, both were about twice as far off as predicting no change. Against internal photoemission, the conduction edges of insulators other than silica lay 0.5 eV too low on silicon, on average, and 0.5 eV too high on germanium. Barriers for holes were 0.7 eV too high on average, and Al₂O₃'s and HfO₂'s on silicon 0.9 to 2.3 eV too high. Nine of the alloy channels weren't compared, SiGe among them. The channel's gap, which the barrier for electrons subtracts, is unchecked, as are the density, the permittivity and the bonds.", "properties": {}}, "caveats": ["The potential feels no long-range field, and it sets where the ions near the interface end up, and so the interface's dipole. Melting eight pairs again in r²SCAN moved their mean barriers by up to 0.7 eV, and the standard errors leave that out.", "A stack has a gap if r²SCAN gives it over 0.3 eV at its one k-point. The others are averaged in, and the mean is unsound if they are the majority.", "By our own rule, a cell is partly crystallised if its cations' strongest Bragg peak is over half a perfect crystal's. Glassy ones have 0.15 to 0.4 of it, and some lie between.", "The hybrid's gaps of these glasses can miss those of real films by about 2 eV either way. Silica's is 9.9 eV against a measured 8.9 (Afanas'ev and Stesmans, 2000)."], "percent_of_stacks_with_a_gap": 100.0, "channel_gap_ev": 0.817, "values": {"electron_barrier_ev": 1.338, "hole_barrier_ev": 3.524, "insulator_gap_ev": 5.679, "density_g_cm3": 6.855, "optical_permittivity": 3.909}, "standard_errors_of_sampling": {"electron_barrier_ev": 0.095, "hole_barrier_ev": 0.103, "insulator_gap_ev": 0.109, "density_g_cm3": 0.17, "optical_permittivity": 0.118}, "standard_deviation_between_stacks_ev": 0.256, "with_the_glass_edges_from": {"r2scan": {"electron_barrier_ev": 0.616, "hole_barrier_ev": 2.579}, "hse06": {"electron_barrier_ev": 0.995, "hole_barrier_ev": 3.256}, "dielectric_dependent_pbe0_at_rest": {"electron_barrier_ev": 1.38, "hole_barrier_ev": 3.683}}, "partly_crystallised_but_counted_with_the_rest": {"stacks": "0 of 10", "cells_of_the_glass": "0 of 6"}, "definitions": "The barrier for holes is the channel's valence edge less the insulator's, and that for electrons is the insulator's conduction edge less the channel's. By our own rule, the glass's valence edge passes over one filled level for every 20 anions, which in oxides usually puts it 0.2 to 0.7 eV under the highest, and with nitrogen can put it further. Its conduction edge passes over up to as many empty levels that are spread over fewer than ten atoms.", "run_times": ["r²SCAN and HSE06 on the channel's crystal in our DFT code (8 atoms): 227 s on 16 vCPUs (AMD EPYC).", "melt, quench and vibrations of the glass with PET-MAD, 6 runs (98 atoms): 900 to 1,981 s each on 4 vCPUs (AMD EPYC, Intel Xeon).", "r²SCAN relaxation of the glass in our DFT code, 6 runs (98 atoms): 135 to 507 s each on 16 vCPUs (AMD EPYC, Intel Xeon).", "levels of the glass in our DFT code, once with HSE06 and twice with dielectric-dependent PBE0, 6 runs (98 atoms): 205 to 414 s each on 16 vCPUs (AMD EPYC).", "melt and quench of the insulator on the channel with PET-MAD, 10 runs (223 atoms): 582 to 1,497 s each on 16 vCPUs (AMD EPYC, Intel Xeon).", "r²SCAN relaxation of the stack in our DFT code, 10 runs (223 atoms): 195 to 1,107 s each on 16 vCPUs (AMD EPYC, Intel Xeon)."]}